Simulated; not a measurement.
{"formula": "HgGa2Se4", "space_group": "I-4", "property": "spin–orbit splittings at the band edges", "method": {"name": "r²SCAN with spin–orbit coupling", "program": "dft", "known_error": "In our tests on 11 semiconductors with no atom heavier than tellurium, r²SCAN's split-off energies were typically 5% under the measured ones (in Carrier and Wei, arXiv:cond-mat/0403409), while its gaps are usually too narrow, and its spin splittings have had only one test against measurement (Sakano et al., arXiv:1205.3005)."}, "notes": ["The bands, and so the gap, were made self-consistent with spin–orbit coupling, with no atom moved.", "The remaining notes are on the crystal's structure and ground state.", "The gap in r²SCAN+rVV10 is typically 20 to 30% too narrow, by our tests.", "With spin–orbit coupling a gap in r²SCAN+rVV10 is usually too narrow, so it needn't be nearer the real one than the gap without."], "structure": {"cell": {"a": 5.756, "c": 10.782}, "sites": [["Hg", "2a", 0, 0, 0], ["Ga", "2b", 0, 0, 0.5], ["Ga", "2c", 0, 0.5, 0.25], ["Se", "8g", 0.2227, 0.24, 0.64]], "relaxed_in": "r²SCAN+rVV10", "starting_structure": "a calculated one from the Materials Project"}, "values": {"r²SCAN_gap_without_the_coupling_eV": 1.44, "r²SCAN_gap_with_the_coupling_eV": 1.32, "valence_top_at": "Γ", "conduction_bottom_at": "Γ", "valence_split_off_energy_eV": 0.38, "valence_spin_splitting_meV": 0, "valence_spin_splitting_coefficient_α_eV_Å": 0.11, "conduction_spin_splitting_meV": 0, "conduction_spin_splitting_coefficient_α_eV_Å": "under 0.05"}, "measured": ["The measured band gap is 1.93 eV, a direct gap, at an unstated temperature, taken here to be of the form with space group I-4 (quoted by Chi et al., RSC Advances, 2017).", "A measured gap includes the effects of vibrations and of spin–orbit coupling, which usually narrow it, and an optical one is lower again by the exciton's binding. Where the gap is indirect, a value that isn't said to be direct or indirect may be the lowest direct gap.", "Measured: band gap 1.95 eV (300 K, unpolarized, optical absorption).", "Measured: band gap 1.95 eV.", "Measured: band gap 1.95 eV (defect chalcopyrite, 298 K)."], "ground_state": {"method": "r²SCAN+rVV10", "program": "dft", "energy_above_hull_meV_per_atom": 0, "magnetic_order": "none"}, "notes_on_the_results": {"notes": ["Without the coupling, the valence edge at Γ has three levels within 217 meV. With it, the second pair of levels there lies 115 meV lower than the first, and the third 483 meV lower. That fits one threefold level which the crystal field has split, with a split-off energy of 379 meV, though the levels' orbitals weren't examined.", "Without the coupling, the conduction edge isn't a threefold level that lies clear of the other bands, so it gets no split-off energy.", "Spins at the valence edge: the band's two branches lie within 1 meV of each other. Near Γ they part by 2αk, with a linear coefficient α of 0.11 eV Å across [0 0 1] and next to nothing along it. The two branches carry next to no spin.", "Spins at the conduction edge: the band's two branches lie within 1 meV of each other. Near Γ they have no splitting that is linear in k, or one with a coefficient under 0.05 eV Å."]}, "run_times": {"this_property": ["r²SCAN single point, 2 runs (7 atoms): 8 s (4×4×4 k-mesh) and 13 s (245 k-points) on 4 vCPUs (Intel Xeon).", "r²SCAN single point with band energies, 2 runs (7 atoms, 4×4×4 k-mesh): 7 s (bands at 3 k-points) and 16 s (bands at 62 k-points) on 4 vCPUs (Intel Xeon).", "r²SCAN+SOC single point with band energies (7 atoms, 4×4×4 k-mesh, with a search for the band edges over many further k-points): 13 s on 16 vCPUs (AMD EPYC).", "Together these used 6.4 vCPU-minutes."]}}